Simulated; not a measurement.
{"formula": "Ac3Pt4Si2", "space_group": "C2/m", "property": "Bader charges", "method": {"name": "r²SCAN, with Bader's analysis of the density", "program": "our DFT code", "known_error": "In our tests on over 100 crystals, our DFT code's and VASP's mean charges of an element differed by 0.01 e in the median, and by about 0.3 e at most, in perchlorates, where our DFT code's match a calculation with all the electrons."}, "notes": ["Sites are numbered by element in the order of the structure's list, and are given only where an element's atoms differ by 0.05 e or more.", "A Bader charge is not an oxidation state: in a salt it's usually smaller, and in an alloy it also counts how the atoms share the space.", "Our own script averages the atoms' charges, and gives any maximum of the density on a bond between two like atoms of a non-metal or metalloid to those atoms.", "Electrons between the atoms, as in an electride, count as an atom's unless the density has a maximum there.", "The values leave out spin–orbit coupling."], "structure": {"cell": {"a": 11.681, "b": 4.308, "c": 8.791, "beta": 101.4}, "sites": [["Ac", "2a", 0, 0, 0], ["Ac", "4i", 0.3339, 0, 0.3292], ["Pt", "4i", 0.0604, 0, 0.3768], ["Pt", "4i", 0.2876, 0, 0.9239], ["Si", "4i", 0.3912, 0, 0.7146]], "relaxed_in": "r²SCAN", "starting_structure": "a calculated one from the Alexandria database"}, "values": {"mean_charges_e": {"Ac": 1.8, "Pt": -1.52, "Si": 0.33}, "charges_of_unlike_sites_e": {"Pt1": -1.63, "Pt2": -1.4}, "mean_basin_volumes_Å3": {"Ac": 24.3, "Pt": 27.4, "Si": 17.2}}, "ground_state": {"method": "r²SCAN", "program": "our DFT code", "energy_above_hull_meV_per_atom": 18, "magnetic_order": "none"}, "run_times": {"this_property": ["Our DFT code, r²SCAN single point with Bader charges (9 atoms, 480 k-points): 20 s on 16 vCPUs (Intel Xeon)."]}}